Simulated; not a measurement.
{"formula": "CuFe2O4", "space_group": "P4_122", "property": "magnetic ordering temperature, exchange couplings and magnons", "method": {"name": "r²SCAN linear response, with a classical Monte Carlo", "program": "The DFT code and UppASD 6.0.2"}, "notes": ["The spins are turned slightly, with all the electrons free to relax, and the energy is mapped on E = −Σ J e·e over pairs of unit vectors, so a positive J favours parallel spins.", "In a ferrimagnet the Curie–Weiss temperature describes only the susceptibility far above the transition, and says little about the transition itself.", "The response leaves out the U with which the crystal was relaxed.", "The Curie–Weiss temperature is much rougher than an ordering temperature, and can have the wrong sign where couplings compete.", "A coupling's neighbours are the number of such pairs that an atom of its first site has, on average.", "An element's sites are numbered as they come in the structure.", "The remaining notes are on the crystal's structure and ground state.", "In our tests on ten oxides and oxychlorides of divalent Cu, the gap in r²SCAN with a U missed measured ones by 0.4 eV on average, and was from 1.0 too narrow to 0.4 too wide.", "r²SCAN+U can choose the wrong magnetic order, or give one to a crystal that really has none.", "Where Cu is beyond divalent, the gap and the moments can be false: r²SCAN with a U gave both to LaCuO₃, whose films are paramagnetic metals (Wang et al., arXiv:2504.07369, 2025)."], "structure": {"cell": {"a": 5.813, "c": 8.764}, "sites": [["Cu", "4a", 0, 0.247, 0], ["Fe", "4b", 0.5, 0.2427, 0], ["Fe", "4c", 0.2514, 0.2514, 0.375], ["O", "8d", 0.0179, 0.2524, 0.7397], ["O", "8d", 0.2531, 0.4871, 0.9904]], "relaxed_in": "r²SCAN+U (U = 3 eV on Cu and 2.5 eV on Fe)", "starting_structure": "a calculated one from the Open Quantum Materials Database"}, "values": {"curie_temperature_K": 737, "mean_field_temperature_K": 1060, "curie_weiss_temperature_K": -1050, "model_keeps_the_order": true, "magnon_bandwidth_meV": 211, "spin_wave_stiffness_meV_Å2": 2160, "exchange_stiffness_pJ_per_m": 12, "mean_spins_with_what_they_induce_μB": {"Cu": 0.88, "Fe1": 4.68, "Fe2": 4.55}, "chief_couplings": [{"pair": "Cu–Fe1", "distance_Å": 2.91, "neighbours": 2, "spins": "parallel", "J_meV": 11.0}, {"pair": "Cu–Fe1", "distance_Å": 2.99, "neighbours": 2, "spins": "parallel", "J_meV": 1.5}, {"pair": "Cu–Cu", "distance_Å": 2.99, "neighbours": 2, "spins": "parallel", "J_meV": 1.3}, {"pair": "Fe1–Fe1", "distance_Å": 3.05, "neighbours": 2, "spins": "parallel", "J_meV": 1.9}, {"pair": "Fe1–Fe2", "distance_Å": 3.4, "neighbours": 2, "spins": "opposed", "J_meV": -66.7}, {"pair": "Fe1–Fe2", "distance_Å": 3.46, "neighbours": 2, "spins": "opposed", "J_meV": -37.0}, {"pair": "Fe1–Fe2", "distance_Å": 3.59, "neighbours": 2, "spins": "opposed", "J_meV": -29.2}, {"pair": "Cu–Fe2", "distance_Å": 3.42, "neighbours": 2, "spins": "opposed", "J_meV": -22.7}, {"pair": "Cu–Fe2", "distance_Å": 3.44, "neighbours": 2, "spins": "opposed", "J_meV": -13.9}, {"pair": "Cu–Fe2", "distance_Å": 3.6, "neighbours": 2, "spins": "opposed", "J_meV": 4.4}]}, "measured": ["Measured on CuFe2O4 (phase not stated): Curie temperature 728 K (ferrimagnetic).", "Measured on CuFe2O4 (spinel, Fd-3m): Curie temperature 455 °C, or 728 K."], "ground_state": {"method": "r²SCAN+U", "program": "dft", "energy_above_hull_meV_per_atom": 32, "magnetic_order": "ferrimagnetic"}, "notes_on_the_results": {"notes": ["In this calculation it is an insulator. The moment on O2 (0.12 μB) counts as induced, and not as a spin. Induced moments are by Hirshfeld's partitioning.", "All of one atom's couplings add up to: Cu +81.0, Fe1 +287, Fe2 +318 meV. In such a sum each counts as positive where it favours this order. The model fades them out between 7 and 14 Å, and each sum is of the faded ones, though the chief couplings are given whole. In the model, parallel spins lie 219 meV per spin above this order, with the structure held.", "In the model this order is stable against every small turn, so no spiral, canting or other order lies lower.", "The magnons are from linear spin-wave theory without anisotropy. Their stiffness is the geometric mean of three principal values that run from 1500 to 2600 meV Å².", "The response is on a k-mesh of 108 points, with a smearing of 0.05 eV.", "With the same couplings, quantum spins that all had one S would have mean-field and Curie–Weiss temperatures (S + 1)/S times as large as these classical ones. But the model's moments differ in size, and if the real spins do too, no such factor holds.", "For Cr, Mn, Fe and Ni, r²SCAN's couplings are usually too strong (judging by Alaei et al., arXiv:2504.15764). Classical spins order too low, which partly hides that in the temperature.", "On Cu, r²SCAN's magnons are probably too high, as Sr₂CuO₂Cl₂'s are by nearly half."]}, "run_times": {"this_property": ["r²SCAN single point (28 atoms, 75 k-points, spin-polarised, light settings): 1.7 min on 4 vCPUs (Intel Xeon).", "r²SCAN single point with exchange couplings (28 atoms, 108 k-points, spin-polarised): 7.6 min on 16 vCPUs (Intel Xeon).", "UppASD, classical Heisenberg Monte Carlo temperature scan with the model's ground state and spin waves (12 spins and 2,832 couplings per cell, supercells of some thousands of spins): 4.8 min on 2 vCPUs (AMD EPYC).", "Together these used 2.3 vCPU-hours."]}}